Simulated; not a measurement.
{"formula": "LaNiSb2", "space_group": "P4/nmm", "property": "phonon-limited electrical resistivity", "method": {"name": "An attempt at harmonic phonons and their coupling to the electrons by linear response in PBEsol, with spin–orbit coupling", "program": "dft", "known_error": "In our tests on 16 heavy metals it gave 0.6 to 1.3 times the measured resistivities, and typically 0.85 times."}, "notes": ["The second relaxation has no spin–orbit coupling.", "It's in PBEsol since we don't run r²SCAN's linear response with spin–orbit coupling."], "values": {"resistivity_300K_microohm_cm": null}, "structure": {"origin_choice": 2, "cell": {"a": 4.421, "c": 10.089}, "sites": [["La", "2c", 0.25, 0.25, 0.2426], ["Ni", "2a", 0.75, 0.25, 0], ["Sb", "2b", 0.75, 0.25, 0.5], ["Sb", "2c", 0.25, 0.25, 0.8765]], "relaxed_in": "r²SCAN", "starting_structure": "a calculated one from the Materials Project"}, "ground_state": {"method": "r²SCAN", "program": "dft", "energy_above_hull_meV_per_atom": 43, "magnetic_order": "none"}, "notes_on_the_results": {"notes": ["No value is given. In PBEsol it has an imaginary harmonic phonon, of 5.3i meV at Γ. The crystal may distort, or be held by its atoms' own motion, or the functional may be wrong. Over the two modes of that frequency, Ni has 67% of the atoms' mean square displacement and Sb 30%. That displacement is 100% in the plane of a and b. Of the mean square motion between Ni and its nearest neighbours (Sb), 3% is along the bonds and the rest across them. For the linear response, the crystal was first relaxed again in PBEsol, where its volume is 4.2% smaller."]}, "run_times": {"this_property": ["PBEsol single point, 2 runs (8 atoms): 5 s (75 k-points) and 12 s (486 k-points) on 4 vCPUs (AMD EPYC).", "PBEsol relaxation (8 atoms, 196 k-points, 6 steps): 14 s on 4 vCPUs (AMD EPYC).", "PBEsol+SOC DFPT electron–phonon coupling with its ground state, Boltzmann resistivity and Eliashberg equations, stopped early after an imaginary phonon (8 atoms, 216 k-points, 8-point q-mesh): 7.8 min on 60 vCPUs (Intel Xeon).", "Together these used 7.9 vCPU-hours."]}}